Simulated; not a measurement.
{"material": "amorphous Ge₄₇Si₁₃Sb₉Te₃₁", "nominal_atomic_percent": {"Ge": 47.0, "Sb": 9.0, "Si": 13.0, "Te": 31.0}, "how_its_cells_were_made": "A learned potential (a NEP) cooled 6 melts of about 100 atoms (starting temperature 1200 K) at 0.7 K/ps, under 0.3 GPa, and another, PET-MAD, annealed them. VASP, in r²SCAN+rVV10 without spin, then relaxed each glass's atoms and volume at 0 K. The melts were cooled under a load, which was chosen to bring six trial glasses near their measured densities. So fast a quench leaves more disorder than a real glass has, and the composition may really crystallise or unmix.", "cell": "Number 2 of 6. One cell's values scatter about the glass's.", "atoms_in_the_cell": {"Ge": 48, "Sb": 10, "Si": 13, "Te": 32}, "structure": {"method": "A learned potential's quench, last relaxed in r²SCAN+rVV10 by our DFT code.", "cubic_cell_side_angstrom": 14.316, "positions_angstrom": {"Ge": [[14.25, 1.05, 9.22], [7.45, 3.54, 10.73], [10.79, 3.86, 8.59], [7.45, 11.89, 2.79], [10.01, 8.96, 1.53], [1.05, 7.93, 10.83], [1.4, 1.7, 11.09], [13.2, 3.29, 8.79], [14.1, 13.1, 3.69], [8.21, 7.11, 4.76], [1.54, 12.09, 10.45], [13.83, 8.81, 12.51], [13.65, 12.77, 9.11], [2.46, 3.86, 10.58], [4.77, 9.31, 5.8], [9.96, 10.62, 12.78], [12.28, 6.38, 3.21], [9.95, 3.54, 10.9], [10.08, 5.52, 14.23], [0.78, 1.85, 5.74], [9.87, 2.31, 6.91], [6.27, 5.66, 10.12], [3.47, 7.24, 1.09], [11.12, 1.74, 4.85], [12.26, 13.29, 7.07], [4.59, 6.58, 13.29], [12.26, 7.73, 7.15], [2.37, 12.95, 3.72], [13.64, 6.91, 13.98], [12.85, 2.99, 13.41], [4.09, 9.62, 1.3], [4.63, 11.77, 6.15], [6.39, 9.66, 2.25], [7.78, 13.72, 6.06], [4.87, 6.44, 3.0], [8.58, 9.43, 7.83], [6.74, 10.21, 9.42], [10.92, 3.35, 0.66], [11.11, 9.83, 8.02], [9.73, 8.83, 3.96], [7.78, 1.23, 2.36], [11.57, 7.12, 0.99], [13.15, 0.41, 5.33], [10.6, 6.29, 8.17], [11.64, 9.3, 11.43], [2.56, 10.5, 3.02], [10.94, 5.52, 11.96], [0.74, 1.95, 13.42]], "Sb": [[7.43, 6.05, 14.07], [10.98, 3.98, 3.28], [7.22, 2.13, 6.62], [4.23, 2.53, 4.35], [8.79, 10.9, 5.41], [0.49, 6.95, 7.23], [2.37, 0.96, 7.73], [0.28, 5.35, 10.14], [8.2, 4.5, 4.03], [3.45, 10.92, 13.33]], "Si": [[7.78, 8.54, 0.66], [10.49, 7.27, 10.44], [6.59, 5.03, 2.07], [13.23, 5.13, 12.41], [11.81, 8.14, 4.82], [0.72, 14.15, 0.17], [11.28, 11.31, 6.16], [11.82, 11.18, 9.91], [6.11, 8.17, 4.12], [8.56, 7.09, 7.14], [3.86, 4.4, 12.47], [0.86, 10.46, 13.6], [1.07, 7.22, 1.32]], "Te": [[6.83, 1.43, 9.34], [3.02, 13.47, 0.84], [8.02, 7.59, 10.89], [4.8, 8.66, 8.27], [14.04, 12.56, 12.69], [2.08, 12.26, 6.6], [13.17, 10.42, 4.76], [0.48, 5.82, 3.32], [1.63, 2.07, 3.29], [9.8, 14.03, 3.86], [9.79, 12.4, 10.91], [0.31, 9.76, 1.73], [9.32, 1.4, 0.18], [11.59, 1.58, 11.6], [6.78, 5.38, 7.55], [13.72, 4.02, 6.31], [7.4, 10.23, 13.16], [5.82, 2.72, 12.72], [0.76, 9.37, 8.7], [3.22, 14.16, 10.9], [3.57, 8.38, 11.66], [3.4, 3.76, 8.22], [13.0, 14.27, 1.65], [10.77, 11.34, 0.87], [5.57, 13.28, 4.17], [2.37, 8.7, 4.95], [5.33, 2.84, 1.69], [2.17, 3.95, 0.01], [6.01, 12.58, 8.15], [3.75, 5.21, 4.95], [6.91, 13.5, 0.75], [10.02, 14.26, 8.1]]}}, "density": {"method": "The volume that VASP's r²SCAN+rVV10 gave after the learned potential's quench.", "known_error": "It was about 4% under the measured density in 32 chalcogenide glasses and films.", "g_per_cm3": 5.18}, "thermal_conductivity": {"method": "Calculated by the harmonic theory of Allen and Feldman, in r²SCAN+rVV10 without spin, by our plane-wave PAW DFT code. That relaxed the cell's atoms again at its volume, to 0.003 eV/Å, and found its force constants by perturbation theory, at 300 eV and Γ. They were interpolated to 4×4×4 wavevectors. The long-ranged forces of the Born charges are left out in this cell, where the filled and empty levels at that k-point, which may be a defect's, lie within 0.5 eV, and the levels there are smeared by 0.05 eV. A mode's diffusivity sums its couplings to the others by the heat flux, and we gave that sum's delta function a Gaussian's standard deviation of 0.4 meV, which is four spacings of the lower half of the modes. The modes have Bose–Einstein statistics, and the structure is frozen at every temperature. Anharmonicity, the long free paths of sound waves, any electrons' heat and a film's interfaces are left out.", "known_error": "It usually reads low, and it failed its check on changes. For about 35 chalcogenide glasses and films at room temperature, it gave a median of about 0.75 of the measured value, and 0.6 to 1.15 for eight in ten. Most bulk selenides read about 0.7, as did Ge₂Sb₂Te₅, the best-measured film, while one laboratory's films and two Te-rich glasses mostly read high. It followed the changes among bulk Ge–Ga–Se glasses, but among like tellurides it did worse than assuming none. Other temperatures are unchecked, and many such glasses soften or crystallise below 600 K.", "at_300_k_w_per_m_k": 0.19, "along_x_y_and_z_at_300_k_w_per_m_k": [0.168, 0.2, 0.202], "by_temperature_w_per_m_k": {"100 K": 0.172, "150 K": 0.182, "200 K": 0.187, "250 K": 0.189, "300 K": 0.19, "400 K": 0.191, "500 K": 0.192, "600 K": 0.192}}, "run_times": ["r²SCAN+rVV10 relaxation, perturbation theory and Allen–Feldman sums in our DFT code (103 atoms): 987 s on 16 vCPUs (AMD EPYC)."]}